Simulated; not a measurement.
{"formula": "La2Rh", "space_group": "Cmcm", "property": "Bader charges", "method": {"name": "r²SCAN, with Bader's analysis of the density", "program": "our DFT code", "known_error": "In our tests on over 100 crystals, our DFT code's and VASP's mean charges of an element differed by 0.01 e in the median, and by about 0.3 e at most, in perchlorates, where our DFT code's match a calculation with all the electrons."}, "notes": ["Sites are numbered by element in the order of the structure's list, and are given only where an element's atoms differ by 0.05 e or more.", "A Bader charge is not an oxidation state: in a salt it's usually smaller, and in an alloy it also counts how the atoms share the space.", "Our own script averages the atoms' charges, and gives any maximum of the density on a bond between two like atoms of a non-metal or metalloid to those atoms.", "Electrons between the atoms, as in an electride, count as an atom's unless the density has a maximum there."], "caution": "The crystal's structure or ground state is in some doubt; see the notes after the results.", "values": {"mean_charges_e": {"La": 0.94, "Rh": -1.89}, "charges_of_unlike_sites_e": {"La1": 0.91, "La2": 0.98}, "mean_basin_volumes_Å3": {"La": 27.8, "Rh": 32.0}}, "structure": {"cell": {"a": 3.95, "b": 12.622, "c": 7.03}, "sites": [["La", "4a", 0, 0, 0], ["La", "4c", 0, 0.2752, 0.25], ["Rh", "4c", 0, 0.6227, 0.25]], "relaxed_in": "r²SCAN", "starting_structure": "a calculated one from the Alexandria database"}, "ground_state": {"method": "r²SCAN", "program": "our DFT code", "energy_above_hull_meV_per_atom": 35, "magnetic_order": "none"}, "notes_on_the_results": {"notes": ["The remaining notes are on the crystal's structure and ground state.", "Another structure of this formula, one from Alexandria in space group R-3m, lies 19 meV per atom below the crystal."]}, "run_times": {"this_property": ["Our DFT code, r²SCAN single point with Bader charges (6 atoms, 540 k-points): 30 s on 4 vCPUs (Intel Xeon)."]}}